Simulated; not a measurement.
{"formula": "Ti2FeIr2AuAl2", "space_group": "P-4m2", "property": "magnetic ground state among collinear orders", "method": {"name": "r²SCAN", "program": "dft", "known_error": "On metals of V to Ni other than oxides and halides in our tests, it told rightly whether a magnet has a net moment or is an antiferromagnet in 82 of 96, made strong magnets' net moments 14% too large on average, and gave moments to 13 of 22 that have no magnetic order. Its competing phases and elements may have used any of our builds. Put on one zero, their energies agreed within 0.13 meV per atom in nine of ten, but about one magnetic run in fifty ended in another state."}, "notes": ["The moments are spins alone, and a site's is that within a sphere whose radius is about 0.4 of its atom's shortest bond.", "A label such as Ir2 counts that element's sites, in the structure's order.", "The values with spin–orbit coupling rest on a further run, with no atom moved and the spins started along c. All the others leave it out.", "r²SCAN puts the magnetic metals Cr, Fe and Co too low in energy beside many of their compounds, so one that has been made can seem unstable, most of all where that element is among its competing phases.", "Plain r²SCAN's moments in the antiferromagnetic metals that we tested were about right where the measured ones are large, but 1 to 2 μB too high where those are about 2 μB or less. Plain r²SCAN also gives moments, small or large, to many metals that have no magnetic order."], "caution": "Some of these results are doubtful; see the notes after them.", "values": {"magnetic_order": "antiferromagnetic", "kind_of_order_is_decided_in_this_method": true, "net_moment_μB_per_formula_unit": 0.0, "site_moments_μB": {"Fe": [2.06, -2.06], "Ir2": [0.14, -0.14]}, "with_spin_orbit": {"sizes_of_spin_moments_μB": {"Fe": 2.1}}, "without_it_on_the_same_k_points": {"sizes_of_spin_moments_μB": {"Fe": 2.1}}, "list_of_orders": [{"order": "the ground state's order (spins opposed in all of the Fe–Fe pairs at 4.25 Å and none at 6.39 Å)", "energy_meV_per_magnetic_atom": -40}, {"order": "parallel spins", "energy_meV_per_magnetic_atom": 0}, {"order": "spins opposed in all of the Fe–Fe pairs at 4.25 Å and all at 6.39 Å", "energy_meV_per_magnetic_atom": 21}, {"order": "spins opposed in none of the Fe–Fe pairs at 4.25 Å and all at 6.39 Å", "energy_meV_per_magnetic_atom": 57}]}, "structure": {"cell": {"a": 4.272, "c": 6.323}, "sites": [["Ti", "2g", 0, 0.5, 0.2325], ["Fe", "1a", 0, 0, 0], ["Ir", "1b", 0.5, 0.5, 0], ["Ir", "1d", 0, 0, 0.5], ["Au", "1c", 0.5, 0.5, 0.5], ["Al", "2g", 0, 0.5, 0.76]], "relaxed_in": "r²SCAN", "starting_structure": "a calculated one from the Open Quantum Materials Database"}, "ground_state": {"method": "r²SCAN", "program": "dft", "energy_above_hull_meV_per_atom": 75}, "notes_on_the_results": {"notes": ["By their coarse meshes of k-points, the list's energies can be several meV off.", "Spins are opposed in all of the Fe–Fe pairs at 4.27 Å and in none at 6.04 Å. The spins form alternating (110) layers, 3.0 Å apart.", "This is the lowest state found from 11 collinear starts. The list's distances and energies, per Fe, are from rougher runs with fewer k-points, on the structure relaxed from parallel spins. With the two compared states relaxed and with the full k-points, this state lies 48 meV per Fe below parallel spins. The list leaves out further states, from +97 up."]}}